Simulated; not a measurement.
{"formula": "CsAgCo2Cl8", "space_group": "P1", "property": "magnetic ordering temperature, exchange couplings and magnons", "method": {"name": "r²SCAN+U+rVV10 (U = 2.3 eV on Co) fit to collinear orders' energies, with a classical Monte Carlo", "program": "The DFT code and UppASD 6.0.2", "known_error": "On oxides and fluorides with a U it was mostly too low, and came within a quarter of the measured ordering temperature for 7 of 9 in our first test but only 1 of 11 in a second, where it gave 0.1 to 2 times the measured one, and it was far too high for a ferromagnetic iodide."}, "notes": ["The couplings are from the energies of collinear orders, with the relaxed crystal held. 25 runs were made, in cells of up to 48 atoms. The k-meshes have 18 to 36 points.", "The magnons are from linear spin-wave theory without anisotropy.", "The Curie–Weiss temperature is much rougher than an ordering temperature, and can have the wrong sign where couplings compete.", "A coupling's neighbours are the number of such pairs that an atom of its first site has, on average.", "With the same couplings, quantum spins S would have mean-field and Curie–Weiss temperatures (S + 1)/S times as large as these classical ones.", "With a U the couplings and magnons may still be too strong. Classical spins order too low, which can hide that in the temperature.", "An element's sites are numbered as they come in the structure.", "The remaining notes are on the crystal's structure and ground state.", "In our tests on five chlorides and bromides, the gap in r²SCAN with a U was up to 1.5 eV too narrow.", "r²SCAN+U+rVV10 can choose the wrong magnetic order, or give one to a crystal that really has none.", "With a U, an order of the d orbitals can distort a crystal far more than it really does."], "values": {"neel_temperature_K": 34, "mean_field_temperature_K": 58, "curie_weiss_temperature_K": -69, "model_keeps_the_order": true, "magnon_bandwidth_meV": 8.5, "fastest_magnon_speed_km_per_s": 6.8, "slowest_magnon_speed_km_per_s": 1.4, "mean_spins_with_what_they_induce_μB": {"Co1": 4.0, "Co2": 4.0}, "chief_couplings": [{"pair": "Co1–Co2", "distance_Å": 5.65, "neighbours": 1, "spins": "parallel", "J_meV": 0.67}, {"pair": "Co1–Co2", "distance_Å": 5.72, "neighbours": 1, "spins": "parallel", "J_meV": -0.35}, {"pair": "Co1–Co2", "distance_Å": 5.72, "neighbours": 1, "spins": "opposed", "J_meV": -0.28}, {"pair": "Co1–Co2", "distance_Å": 5.88, "neighbours": 1, "spins": "parallel", "J_meV": 0.07}, {"pair": "Co1–Co2", "distance_Å": 5.91, "neighbours": 1, "spins": "opposed", "J_meV": -0.78}, {"pair": "Co1–Co2", "distance_Å": 5.97, "neighbours": 1, "spins": "parallel", "J_meV": -0.16}, {"pair": "Co1–Co2", "distance_Å": 8.46, "neighbours": 1, "spins": "opposed", "J_meV": -4.06}, {"pair": "Co1–Co2", "distance_Å": 8.55, "neighbours": 1, "spins": "opposed", "J_meV": -1.85}, {"pair": "Co1–Co2", "distance_Å": 8.59, "neighbours": 1, "spins": "opposed", "J_meV": -0.06}, {"pair": "Co1–Co1", "distance_Å": 6.29, "neighbours": 2, "spins": "parallel", "J_meV": -0.52}, {"pair": "Co1–Co1", "distance_Å": 6.34, "neighbours": 2, "spins": "opposed", "J_meV": -3.26}, {"pair": "Co1–Co1", "distance_Å": 6.36, "neighbours": 2, "spins": "opposed", "J_meV": -1.6}, {"pair": "Co2–Co2", "distance_Å": 6.29, "neighbours": 2, "spins": "parallel", "J_meV": -1.26}, {"pair": "Co2–Co2", "distance_Å": 6.34, "neighbours": 2, "spins": "opposed", "J_meV": -0.51}, {"pair": "Co2–Co2", "distance_Å": 6.36, "neighbours": 2, "spins": "opposed", "J_meV": -3.91}]}, "structure": {"cell": {"a": 6.291, "b": 6.339, "c": 9.688, "alpha": 90.51, "beta": 108.09, "gamma": 119.51}, "sites": [["Cs", "1a", 0, 0, 0], ["Ag", "1a", 0.9958, 0.5045, 0.5008], ["Co", "1a", 0.4894, 0.2489, 0.7423], ["Co", "1a", 0.5025, 0.7586, 0.2581], ["Cl", "1a", 0.1061, 0.2181, 0.67], ["Cl", "1a", 0.2122, 0.448, 0.3233], ["Cl", "1a", 0.3403, 0.6706, 0.0164], ["Cl", "1a", 0.4416, 0.8917, 0.6777], ["Cl", "1a", 0.543, 0.1085, 0.3335], ["Cl", "1a", 0.6573, 0.327, 0.9842], ["Cl", "1a", 0.7496, 0.5597, 0.6629], ["Cl", "1a", 0.8894, 0.8028, 0.3342]], "relaxed_in": "r²SCAN+U+rVV10 (U = 2.3 eV on Co)", "starting_structure": "a calculated one from the Alexandria database"}, "ground_state": {"method": "r²SCAN+U+rVV10", "program": "dft", "energy_above_hull_meV_per_atom": 105, "magnetic_order": "antiferromagnetic"}, "notes_on_the_results": {"notes": ["They are fitted to E = −Σ J e·e over pairs of unit vectors, so a positive J favours parallel spins. There are 16 couplings, out to 8.7 Å, which take in those of longer bonds. Of the couplings, 1 is too small to tell from none, and taken as none. The fit has no separate term for 2 bonds within that reach, the shortest at 8.54 Å, so their couplings are either missing or taken in by others. The fit misses the energies by 0.04 meV per spin, where those energies span 16 meV per spin.", "All of one atom's couplings add up to: Co1 +16.0, Co2 +13.6 meV. In such a sum each counts as positive where it favours this order. In the model, parallel spins lie 16 meV per spin above this order, with the structure held.", "In the model this order is stable against every small turn, so no spiral, canting or other order lies lower.", "The remaining notes are on the crystal's structure and ground state.", "The crystal's relaxation began in space group R-3 with 12 atoms in the primitive cell, and didn't keep that symmetry."]}, "run_times": {"this_property": ["r²SCAN+U+rVV10 single point, 25 runs (spin-polarised): from 25 s (24 atoms, 36 k-points) to 5.1 min (48 atoms, 3×3×3 k-mesh) on 16 vCPUs, summing to 39 min.", "UppASD, classical Heisenberg Monte Carlo temperature scan with the model's ground state and spin waves (4 spins and 30 couplings per cell, supercells of some thousands of spins): 17 s on 16 vCPUs (AMD EPYC).", "Together these used 10 vCPU-hours."]}}